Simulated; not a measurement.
{"formula": "Rb4RuH6", "space_group": "R-3c", "property": "band gap", "method": {"name": "HSE06, without phonons or spin–orbit coupling, but for the values that name the coupling", "program": "dft", "known_error": "In our tests on 13 compounds of Ru, Rh or Os without moments, to which it gave under 2.3 eV, HSE06's gap was always wider than the measured one, by 0.35 eV on average."}, "structure": {"cell": {"a": 10.548, "c": 13.595}, "sites": [["Rb", "6a", 0, 0, 0.25], ["Rb", "18e", 0.3664, 0, 0.25], ["Ru", "6b", 0, 0, 0], ["H", "36f", 0.0147, 0.1442, 0.4254]], "relaxed_in": "r²SCAN", "starting_structure": "a guess, made by putting other elements into another crystal's structure, and relaxing or resizing it with learned potentials"}, "values": {"band_gap_eV": 1.66, "gap_type": "direct", "valence_top_at": "Γ", "conduction_bottom_at": "Γ", "least_direct_gap_eV": 1.66, "band_gap_with_spin_orbit_eV": 1.61}, "ground_state": {"method": "r²SCAN", "program": "dft", "energy_above_hull_meV_per_atom": 40, "band_gap_eV": 0.71, "magnetic_order": "none"}, "notes_on_the_results": {"notes": ["The gap with spin–orbit coupling is HSE06's, less the 0.05 eV that the coupling takes from the gap in r²SCAN on this structure."]}, "run_times": {"this_property": ["HSE06 single point with band energies (22 atoms, 50 k-points, bands at 2 k-points): 20 s on 16 vCPUs (AMD EPYC).", "r²SCAN+SOC single point with band energies (22 atoms, 50 k-points, with a search for the band edges over many further k-points): 8 s on 16 vCPUs (AMD EPYC).", "Together these used 7.5 vCPU-minutes.", "Of these, the runs added for a study of the band edges with spin–orbit coupling (methods run: r²SCAN+SOC) used 2.1 vCPU-minutes.", "A calculation may also rest on runs that weren't added for it."]}}